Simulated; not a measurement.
{"formula": "Ba4In3Sn", "space_group": "Pmm2", "property": "relaxed structure and formation energy", "method": {"name": "r²SCAN", "program": "dft", "known_error": "On alloys and other crystals with few anions or none in our tests, it missed measured formation enthalpies by 0.05 eV per atom and volumes by 1.5% on average. Its competing phases and elements may have used any of our builds. Put on one zero, their energies agreed within 0.13 meV per atom in nine of ten, but about one magnetic run in fifty ended in another state."}, "notes": ["A learned potential took the relaxation's first steps, and DFT finished it. No distortion of lower symmetry was looked for, except any that an order of spins or orbitals brings, so the crystal may be unstable against one.", "The values with spin–orbit coupling rest on a further run, with no atom moved and the spins started along c. All the others leave it out.", "The hull is built from a list of measured and predicted phases of these elements, in the same method. Most of those were relaxed by a learned potential and then loosely by DFT, which in a few left the potential's cell as it was.", "The states at the Fermi level are averaged over about 0.1 eV.", "A label such as Ba1 counts that element's sites, in the structure's order.", "The formation energy is relative to bcc Ba, tetragonal In and grey Sn.", "Our list of phases has no other structure of this formula, so none was compared.", "r²SCAN puts grey tin, the reference for Sn, about 0.1 eV per atom too far below white tin, the metal (against the real difference in Mehl et al., arXiv:2010.07168). So a metal's formation energy can be about 0.1 eV too high for each Sn atom, as our fit to measured intermetallics also finds, with a wide scatter. That changes its energy above the hull only where elemental Sn is a competing phase."], "caution": "Some of these results are doubtful; see the notes after them.", "values": {"formation_energy_eV_per_atom": -0.63, "energy_above_hull_meV_per_atom": 49, "cohesive_energy_eV_per_atom": 2.96, "band_gap_eV": 0.0, "states_at_fermi_level_per_eV_per_atom": 0.62, "unenhanced_sommerfeld_coefficient_mJ_per_K2_per_mol_of_atoms": 1.47, "density_g_per_cm3": 5.09, "volume_Å3_per_atom": 41.32, "magnetic_order": "ferromagnetic", "kind_of_order_is_decided_in_this_method": false, "net_moment_μB_per_formula_unit": 0.63, "formation_energy_with_spin_orbit_eV_per_atom": -0.635, "band_gap_with_spin_orbit_eV": 0.0, "states_at_fermi_level_with_spin_orbit_per_eV_per_atom": 0.64, "dimensions_of_bonding": 3, "is_polar": true, "nearest_neighbours_Å": {"In–In": 2.98, "In–Sn": 3.02, "Ba–In": 3.66, "Ba–Sn": 3.67}, "neighbours": {"Ba1": "4 Sn at 3.67 Å, 3 In (2 at 3.76 and 1 at 3.86 Å) and 6 Ba (2 at 4.34 and 4 at 4.55 Å)", "Ba2": "7 In (4 at 3.68, 2 at 3.76 and 1 at 3.83 Å) and 6 Ba (2 at 4.44 and 4 at 4.62 Å)", "Ba3": "5 In (4 at 3.66 and 1 at 3.92 Å), 2 Sn at 3.75 Å and 6 Ba (2 at 4.34 and 4 at 4.62 Å)", "Ba4": "6 In (4 at 3.69 and 2 at 3.78 Å), 1 Sn at 3.75 Å and 6 Ba (2 at 4.44 and 4 at 4.55 Å)", "In1 and In3": "2 In at 2.98 Å (109° apart) and 7 Ba at 3.68 to 3.92 Å", "In2": "2 Sn at 3.02 Å (106° apart) and 7 Ba (4 at 3.66, 2 at 3.76 and 1 at 3.83 Å)", "Sn": "2 In at 3.02 Å (106° apart) and 7 Ba (4 at 3.67 and 3 at 3.75 Å)"}, "lowest_mixture_of_other_formulas": [{"formula": "BaIn2", "space_group": "Imma", "share_of_atoms": 0.375, "formation_energy_eV_per_atom": -0.655, "structure_is_from": "the Materials Project"}, {"formula": "Ba2Sn", "space_group": "Pnma", "share_of_atoms": 0.375, "formation_energy_eV_per_atom": -0.769, "structure_is_from": "the Materials Project"}, {"formula": "BaIn", "space_group": "Cmcm", "share_of_atoms": 0.25, "formation_energy_eV_per_atom": -0.579, "structure_is_from": "the Materials Project"}], "energy_above_that_mixture_meV_per_atom": 49}, "structure": {"cell": {"a": 4.844, "b": 5.203, "c": 13.117}, "sites": [["Ba", "1a", 0, 0, 0], ["Ba", "1b", 0, 0.5, 0.4993], ["Ba", "1c", 0.5, 0, 0.2747], ["Ba", "1d", 0.5, 0.5, 0.7829], ["In", "1a", 0, 0, 0.706], ["In", "1b", 0, 0.5, 0.207], ["In", "1c", 0.5, 0, 0.5734], ["Sn", "1d", 0.5, 0.5, 0.069]], "relaxed_in": "r²SCAN", "before_relaxation": {"source": "a calculated one from the Alexandria database", "space_group": "Pmm2", "cell": {"a": 4.954, "b": 5.101, "c": 13.197}, "sites": [["Ba", "1a", 0, 0, 0], ["Ba", "1b", 0, 0.5, 0.4966], ["Ba", "1c", 0.5, 0, 0.2765], ["Ba", "1d", 0.5, 0.5, 0.785], ["In", "1a", 0, 0, 0.7057], ["In", "1b", 0, 0.5, 0.2076], ["In", "1c", 0.5, 0, 0.5738], ["Sn", "1d", 0.5, 0.5, 0.0691]]}}, "notes_on_the_results": {"notes": ["The relaxed crystal is itself among the listed phases, one from Alexandria.", "The magnetic order is undecided, since no order with opposed spins was tried. DFT often gives a metal weak moments that the real one lacks, so this one's may not be real."]}, "run_times": {"relaxation_and_ground_state": ["The learned potential PET-MAD, first guess at the structure, which DFT may not use (8 atoms): 9 s on 4 vCPUs (Intel Xeon).", "r²SCAN single point, 4 runs (8 atoms): from 17 s (100 k-points, light settings) to 61 s (100 k-points, spin-polarised, light settings) on 4 vCPUs (AMD EPYC), summing to 2.9 min.", "r²SCAN relaxation, 4 runs (8 atoms): from 16 s (120 k-points, 7 steps) to 66 s (288 k-points, spin-polarised, 5 steps) on 16 vCPUs (AMD EPYC), summing to 2.2 min.", "r²SCAN single point with band energies (8 atoms, 288 k-points, bands at 130 k-points, spin-polarised): 42 s on 16 vCPUs (AMD EPYC).", "r²SCAN single point with density of states (8 atoms, 64 k-points, 512-point k-mesh for the density of states, spin-polarised): 43 s on 16 vCPUs (AMD EPYC).", "r²SCAN+SOC single point with density of states (8 atoms, 64 k-points, 512-point k-mesh for the density of states): 74 s on 16 vCPUs (AMD EPYC).", "Together these used 90 vCPU-minutes."]}}